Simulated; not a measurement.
{"formula": "V5SiC2", "space_group": "I4/mcm", "property": "dilute substitutional solute", "of": {"solute": "Co"}, "method": {"name": "r²SCAN supercell, relaxed in a fixed cell and corrected for its strain", "program": "dft", "known_error": "In pure non-magnetic metals, plain r²SCAN missed 22 measured heats of solution by 0.13 eV on average and up to 0.5, 32 changes of volume by 0.6 Å³ and up to 3.8, with transition metals' the worst, and 18 bindings with a vacancy by 0.07 eV and up to 0.2, and all three heats at saturation were 0.3 to 0.7 eV too high; no compound was checked."}, "notes": ["One atom of Co took the place of one of Si or C or V in a supercell of 80 atoms that repeats every 10.4 Å, and the atoms were relaxed in the fixed cell. Each of four unlike sites was calculated.", "An element's sites are numbered in the order in which the structure lists them."], "structure": {"cell": {"a": 5.7, "c": 10.436}, "sites": [["V", "4c", 0, 0, 0], ["V", "16l", 0.1565, 0.6565, 0.1333], ["Si", "4a", 0, 0, 0.25], ["C", "8h", 0.3537, 0.8537, 0]], "relaxed_in": "r²SCAN", "starting_structure": "a calculated one from the Open Quantum Materials Database"}, "values": {"replaces": "Si", "heat_of_solution_from_its_element_eV": 0.89, "chemical_potential_of_the_replaced_atom_for_that_heat_from_its_element_eV": -1.33, "heat_of_solution_at_saturation_eV": 1.04, "change_of_volume_Å3_per_solute_atom": -1.3}, "ground_state": {"method": "r²SCAN", "program": "dft", "energy_above_hull_meV_per_atom": 16, "magnetic_order": "none"}, "notes_on_the_results": {"notes": ["Its heat of solution on Si is 0.89 eV, counted from ferromagnetic fcc Co (space group Fm-3m, lower in r²SCAN than its usual form). That is for the growth of the host that favours the solute most, with a chemical potential, counted from the element at 0 K, of −1.33 eV for Si, in equilibrium with solid V₃SiC (structure by analogy), solid V₂C (structure by analogy) and solid V₁₀Si₆C (structure by analogy). The heat would be 1.27 eV on C, 1.49 eV on V1 and 1.67 eV on V2, in the growth that favours each. So those differences needn't be site preferences. The Co prefers the site of Si to that of C by 0.38 eV where the host is grown poorest in Si or C, and the site of Si to that of C by 0.47 eV where it is poorest in V. At saturation the heat on Si is 1.04 eV, with chemical potentials, counted from the elements at 0 K, of −0.15 eV for Co and −1.33 eV for Si, in equilibrium with solid V₃SiC (structure by analogy), solid V₂C (structure by analogy), solid Co₂VSi from the Materials Project and solid V₁₀Si₆C (structure by analogy). That heat depends on how stable solid V₃SiC, solid V₂C and solid V₁₀Si₆C really are, for which only a predicted structure was used. The higher the heat at saturation, the less dissolves. r²SCAN puts the magnetic metal Co too low in energy beside many of its compounds, so a heat that is counted from it may be some tenths of an eV too high, above all where the solute loses its moment.", "With the Co on Si, relaxing moves the nearest atoms: 10 V by 0.02 Å inwards on average. The Co stays on the site, and as nearest neighbours has 10 V at 2.45 to 2.63 Å. By the cell's stress and the host's bulk modulus, each atom of Co would shrink the crystal by 1.3 Å³, or 12% of a mean atom's volume. The Co has next to no moment.", "On C the Co would change the volume by +8.1 Å³, has next to no moment, and has 1 C at 2.04 Å and 8 V at 2.27 to 2.35 Å. On V1 it would change the volume by −1.3 Å³, has a moment of 1.40 μB, and has 4 C at 2.18 Å, 8 V at 2.55 Å and 2 Si at 2.60 Å. On V2 it would change the volume by −1.0 Å³, has a moment of 1.55 μB, and has 3 C at 2.14 to 2.35 Å, 2 Si at 2.40 Å and 1 V at 2.52 Å.", "No site between the atoms was calculated. Each cell was relaxed again after the Co had been pushed 0.3 Å off its place, so that no symmetry could hold it. That gained no more than 0.02 eV. A lower form may still have been missed. Zero-point motion and the entropy of vibrations are left out."]}, "run_times": {"this_property": ["Choice of a supercell: 2 s on 16 vCPUs (AMD EPYC).", "r²SCAN single point, 3 runs (16 atoms, 960 k-points): 2.6 to 3.6 min each on 4 vCPUs (AMD EPYC), summing to 9.7 min.", "r²SCAN single point, 8 runs (80 atoms): from 45 s (3×3×3 k-mesh, spin-polarised) to 24 min (192 k-points, spin-polarised) on 16 vCPUs (Intel Xeon), summing to 46 min.", "r²SCAN relaxation in a fixed cell, 17 runs (80 atoms, 3×3×3 k-mesh): from 37 s (4 steps) to 13 min (spin-polarised, 6 steps) on 16 vCPUs (Intel Xeon), summing to 63 min.", "Together these used 29 vCPU-hours.", "Its runs, timed or not, include those on the perfect crystal, but not any shared ones behind its elements' energies and its competing phases."]}}